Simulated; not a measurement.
{"formula": "GeO2", "space_group": "Ima2", "property": "electric field gradients and quadrupole couplings", "method": {"name": "r²SCAN", "program": "dft", "known_error": "In our tests on 74 crystals, 83 quadrupole couplings of various elements lay typically 10% from the measured ones, and within 25% four times in five, though small ones can be far off."}, "notes": ["The gradients are for atoms at rest. Vzz is the tensor's principal value of largest size. A coupling is the size of eQVzz/h, for the isotope's tabulated quadrupole moment Q (Stone, IAEA, INDC(NDS)-0833, 2021). A site's number counts its element's sites in the structure's order.", "The remaining notes are on the crystal's structure and ground state.", "The gap in r²SCAN is typically 20 to 30% too narrow, by our tests."], "caution": "Some of these results are doubtful; see the notes after them.", "values": {"sites": {"Ge": {"Vzz_1e21_V_per_m2": -1.37, "asymmetry": 0.92, "isotope": "73Ge", "quadrupole_coupling_size_MHz": 6.5, "highest_NQR_line_MHz": 1.01}, "O1": {"Vzz_1e21_V_per_m2": 13.7, "asymmetry": 0.37, "Vzz_axis": "at 20° to its shortest bond (to Ge)", "isotope": "17O", "quadrupole_coupling_size_MHz": 8.5, "highest_NQR_line_MHz": 2.48}, "O2": {"Vzz_1e21_V_per_m2": 12.1, "asymmetry": 0.54, "Vzz_axis": "along a", "isotope": "17O", "quadrupole_coupling_size_MHz": 7.51, "highest_NQR_line_MHz": 2.14}, "O3": {"Vzz_1e21_V_per_m2": 12.1, "asymmetry": 0.58, "Vzz_axis": "at 26° to its shortest bond (to Ge)", "isotope": "17O", "quadrupole_coupling_size_MHz": 7.52, "highest_NQR_line_MHz": 2.13}}}, "structure": {"cell": {"a": 10.893, "b": 8.327, "c": 5.086}, "sites": [["Ge", "8c", 0.105, 0.139, 0], ["O", "4a", 0, 0, 0.1136], ["O", "4b", 0.25, 0.0585, 0.0655], ["O", "8c", 0.0853, 0.1785, 0.6659]], "relaxed_in": "r²SCAN", "starting_structure": "a calculated one from the Alexandria database"}, "ground_state": {"method": "r²SCAN", "program": "dft", "energy_above_hull_meV_per_atom": 96, "magnetic_order": "none"}, "notes_on_the_results": {"notes": ["By Löwdin's projections, O1's p orbital along the axis of Vzz holds 1.48 electrons, and the two across it 1.81 each on average; O2's p orbital along the axis of Vzz holds 1.49 electrons, and the two across it 1.79 each on average; O3's p orbital along the axis of Vzz holds 1.49 electrons, and the two across it 1.79 each on average. These counts move charge from anions to cations, so they compare only between sites with like neighbours, and to about 0.03 electron. In our tests such counts followed large changes of a gradient, but not always those of about 10%.", "Where the asymmetry is near 1, Vzz's sign and axis say little.", "The remaining notes are on the crystal's structure and ground state.", "The crystal lies 96 meV per atom above another structure of this formula, one from the Materials Project in space group P4_2/mnm."]}, "run_times": {"this_property": ["r²SCAN single point with electric field gradients (12 atoms, 192 k-points): 18 s on 4 vCPUs (AMD EPYC).", "r²SCAN single point (12 atoms, 192 k-points): 21 s on 4 vCPUs (AMD EPYC).", "Together these used 2.6 vCPU-minutes."]}}